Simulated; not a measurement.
{"property": "core-level binding energies and their shifts (XPS)", "surface": "bare Ir(111)", "species": "SiH2 (silylene), after a reaction on the surface. It is split into SiH (bonded to the surface's Ir) and H (bonded to the surface's Ir). Within the adsorbate 1 Si–H bond opened.", "structure_from": "r²SCAN+rVV10 in our DFT code relaxed it, after a search with a learned potential. That search was for the whole adsorbate and met this product on the way, so other products may lie lower, and the barrier to it wasn't calculated. In that functional it lies at -5.57 eV from the clean slab and the free adsorbate.", "series": ["Core levels of the products of the adsorption of SiHx on bare Ir(111), changing the number of H", "Core levels of the products of the adsorption of SiH2 on the close-packed faces of bare metals, changing the metal"], "slab": "The slab was cut from the bulk crystal, with 4 atomic layers. The lowest 2 are held at the bulk's places. Here its cell has 64 Ir, Si and 2 H in all, on 1.02 nm², which makes 0.98 of the added species per nm².", "definition": "A binding energy is the energy that takes one electron out of that atom's core shell, with the other electrons relaxed and the nuclei held, as in the main line of an X-ray photoelectron spectrum (XPS). It counts from the Fermi level. For a shift from a gas, the clean face's work function is added. A shift is this line less the other, so that a positive one is a higher binding energy. Its initial-state part is the change in the depth of the shell's Kohn–Sham level without a hole, and its final-state part is the rest, which is negative where the hole is better screened. Satellites, multiplets and vibrations are left out.", "method": "Plane-wave PAW DFT in VASP 6.6.1, in r²SCAN, RPBE and PBEsol, all on that one structure, with a cutoff of 450 eV, real-space projectors, Gaussian smearing of 0.15 eV, a shifted 3×3 mesh, and the Coulomb kernel cut off across the vacuum. The PAW files are Ir, Si_GW and H. Each energy is the difference of two self-consistent total energies, with and without the hole (ΔSCF). The hole is spherical and has no spin, and the rest of the core is frozen. The runs have no spin. The electron goes to the Fermi level. Our own classical correction, for a charge and its mirror image with the calculated dipole, takes out the repulsion of the hole's periodic images. Charges are Bader's, from critic2, and count the hole's own. They're only a rough guide to a shift, since a hole makes its atom's basin swell, and the border between two atoms of one element moves easily. So a species' gain of Bader electrons overstates what the hole draws from the slab, most of all where its atom is bonded to the surface. A bond here is a distance within about 0.4 Å of the sum of two covalent radii. For H that is 0.3 Å, so a line's fragment may be named without an H that bridges to the surface.", "scale": "The calculation gives only differences, so each functional is made to match one measured line of each element, which no shift depends on: Si 2p3/2 at 107.1 eV in SiH4 gas (our estimate from the 107.3 eV that Ozaki et al., 2016 give for Si 2p, which we take for the doublet's centre); Ir 4f7/2 at 60.8 eV from the Fermi level in iridium (as given by the X-Ray Data Booklet).", "known_errors": "Our lab check was on faces of metals, clean and with atoms or small molecules. r²SCAN missed 19 measured shifts of the substrate's own top atoms by 0.07 eV on average, or 20% of their mean size (RPBE by 0.06 eV and PBEsol by 0.06 eV), and by 0.1 at most, and had the right sign in 15 of the 15 of 0.2 eV or more. It missed 34 binding energies by 0.20 eV on average, or 0.05% (RPBE by 0.26 eV and PBEsol by 0.27 eV), and by 0.7 at most. In a change of those from one species or surface to another it missed by 0.29 eV, or 23% of the changes' mean size. That met our own marks. It had no case like this one, with such a species on this sort of substrate, so these values' errors may be larger. On the molecules by which we chose the PAW files, r²SCAN's shifts differed on average from those of all-electron PySCF, whose whole core relaxes, by 0.18 eV for Si (7%; 6 molecules; 0.11 eV in the final-state part alone). No all-electron calculation has tested the frozen core of Ir. In tests on Al, Cu or Ru, a line moved by 0.02 eV on average and 0.07 at most with the holes twice as far apart, at the same coverage (6 holes, in PBEsol); by 0.01 eV on average and 0.02 at most with a finer k-mesh (6 holes, in PBEsol); by 0.04 eV on average and 0.14 at most with a cutoff of 600 eV and exact projectors (6 holes, in r²SCAN). At the top of a tall species the holes' distance moved one by 0.11 eV. No thicker slab of a metal was tested. No shift of a surface species from a free molecule was checked against measurements, and such a one also has the error of the face's vacuum level. The lines are for this coverage, and include the field of the species in the other cells. In three PBEsol tests outside metals, a quarter of the coverage moved a line by 0.14 to 0.37 eV, or 14 to 27% of the species' change to the vacuum level. A line also depends on its structure: bonds 0.02 Å shorter moved one molecule's Hf 4f by 0.22 eV.", "substrate": {"about": "Its own lines are of a hole in a supercell of 64 atoms of the bulk crystal, at the slab's calculated lattice. The scales' crystals have lattices of their own, so even a pure metal's line can differ a little from the one that sets its scale.", "binding_energy_eV": {"Ir 4f7/2": {"r²SCAN": 60.81, "RPBE": 60.81, "PBEsol": 60.81}}, "clean_face's_work_function_eV": {"r²SCAN": 5.56, "RPBE": 5.35, "PBEsol": 5.64}, "work_function_with_the_species_in_r²SCAN_eV": 5.15}, "lines": [{"line": "Si 2p3/2", "atom": "Si1", "which_is": "Si in SiH, bonded to H, and to 3 Ir of the surface", "atoms_like_it_with_itself": 1, "bond_lengths_ang": {"H": [1.48], "surface Ir": [2.3, 2.3, 2.36]}, "height_over_the_clean_face's_outermost_heavy_atom_ang": 1.7, "binding_energy_eV": {"r²SCAN": 99.48, "RPBE": 99.52, "PBEsol": 99.6}, "shifts": [{"from": "free SiH2's Si bonded to 2 H", "eV": {"r²SCAN": -3.24, "RPBE": -3.42, "PBEsol": -3.17}, "initial-state_part_in_r²SCAN_eV": 1.04, "final-state_part_in_r²SCAN_eV": -4.28}], "in_r²SCAN": {"bader_charge_without_and_with_the_hole_e": [1.93, 0.56], "species'_gain_of_bader_electrons_with_the_hole": 2.03, "correction_for_the_hole's_images_already_included_eV": 0.0}}, {"line": "Ir 4f7/2", "atom": "Ir2", "which_is": "surface Ir bonded to H and 9 Ir, and to Si of the species", "atoms_like_it_with_itself": 1, "bond_lengths_ang": {"H": [1.6], "Ir": "2.68 to 2.87", "species Si": [2.36]}, "height_over_the_clean_face's_outermost_heavy_atom_ang": 0.2, "binding_energy_eV": {"r²SCAN": 60.74, "RPBE": 60.72, "PBEsol": 60.68}, "shifts": [{"from": "the substrate's own line", "eV": {"r²SCAN": -0.07, "RPBE": -0.09, "PBEsol": -0.12}, "initial-state_part_in_r²SCAN_eV": -0.32, "final-state_part_in_r²SCAN_eV": 0.25}], "in_r²SCAN": {"bader_charge_without_and_with_the_hole_e": [-0.37, -0.49], "correction_for_the_hole's_images_already_included_eV": 0.0}}, {"line": "Ir 4f7/2", "atom": "Ir3", "which_is": "surface Ir bonded to 9 Ir, and to Si of the species", "atoms_like_it_with_itself": 2, "bond_lengths_ang": {"Ir": "2.65 to 2.86", "species Si": [2.3]}, "height_over_the_clean_face's_outermost_heavy_atom_ang": 0.1, "binding_energy_eV": {"r²SCAN": 60.41, "RPBE": 60.41, "PBEsol": 60.4}, "shifts": [{"from": "the substrate's own line", "eV": {"r²SCAN": -0.4, "RPBE": -0.4, "PBEsol": -0.4}, "initial-state_part_in_r²SCAN_eV": -0.51, "final-state_part_in_r²SCAN_eV": 0.11}], "in_r²SCAN": {"bader_charge_without_and_with_the_hole_e": [-0.49, -0.59], "correction_for_the_hole's_images_already_included_eV": 0.0}}], "agreement_of_the_functionals": {"shifts_whose_sign_they_agree_on": 2, "shifts_whose_sign_they_disagree_on": 0, "other_shifts_within_0.1_eV_of_zero_in_one_or_more": 1, "their_mean_span": "0.10 eV, or 8% of the shifts' mean size"}, "clean_face's_top_atoms'_binding_energies_in_r²SCAN_eV": ["Ir bonded to 9 Ir, 0.0 Å deep: 60.34", "Ir bonded to 12 Ir, 2.2 Å deep: 60.96"], "structure": {"about": "In Å, with z along the outward normal. The atoms with lines are numbered, and the rest of the species and the slab's nearest atoms follow.", "cell_ang": [[10.844, 0.0, 0.0], [-5.422, 9.391, 0.0], [0.0, 0.0, 20.0]], "atoms": ["Si1 0.00 0.00 0.00", "Ir2 1.54 -0.89 -1.54", "Ir3 -1.31 -0.89 -1.67", "H 0.02 -0.01 1.48", "H 1.94 -1.12 -0.01", "Ir 0.12 1.58 -1.67", "Ir -2.60 -3.21 -1.74", "Ir -3.96 -0.86 -1.74", "Ir 2.84 -3.22 -1.74", "Ir 4.21 -0.85 -1.74", "Ir -1.23 -2.41 -3.91", "Ir -2.58 -0.06 -3.91", "Ir 0.11 -3.23 -1.74", "Ir 2.85 1.52 -1.74", "Ir -2.63 1.52 -1.74", "Ir 0.11 -0.07 -3.89", "Ir 1.47 -2.40 -3.89", "Ir 2.81 -0.07 -3.89"]}, "run_times": ["the ground state of a slab in VASP, in PBEsol and then RPBE and then r²SCAN (67 atoms): 2,833 s on 16 vCPUs (AMD EPYC).", "a core hole of a slab in VASP, in PBEsol and then RPBE and then r²SCAN, 3 runs (67 atoms): 1,746 to 2,351 s each on 16 vCPUs (AMD EPYC)."]}